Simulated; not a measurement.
{"formula": "Li2CdGe", "space_group": "Fm-3m", "property": "relaxed structure and formation energy", "method": {"name": "r²SCAN", "program": "dft", "known_error": "On alloys and other crystals with few anions or none in our tests, it missed measured formation enthalpies by 0.05 eV per atom and volumes by 1.5% on average. Its competing phases and elements may have used one too. Put on one zero, their energies agreed within 0.13 meV per atom in nine of ten, but about one magnetic run in fifty ended in another state."}, "notes": ["A learned potential took the relaxation's first steps, and DFT finished it. No distortion of lower symmetry was looked for, except any that an order of spins or orbitals brings, so the crystal may be unstable against one.", "The hull is built from a list of measured and predicted phases of these elements, in the same method. Most of those were relaxed by a learned potential and then loosely by DFT, which in a few left the potential's cell as it was.", "The states at the Fermi level are averaged over about 0.1 eV.", "The formation energy is relative to bcc Li, hcp Cd and diamond Ge.", "A real form can lie above another if it is made at high pressure or temperature. DFT can also misrank two forms, as r²SCAN puts rutile above anatase, and hcp Co above bcc."], "structure": {"cell": {"a": 6.382}, "sites": [["Li", "8c", 0.25, 0.25, 0.25], ["Cd", "4a", 0, 0, 0], ["Ge", "4b", 0.5, 0.5, 0.5]], "relaxed_in": "r²SCAN", "before_relaxation": {"source": "a calculated one from the Materials Project", "space_group": "Fm-3m", "cell": {"a": 6.452}, "sites": [["Li", "8c", 0.25, 0.25, 0.25], ["Cd", "4a", 0, 0, 0], ["Ge", "4b", 0.5, 0.5, 0.5]]}}, "values": {"formation_energy_eV_per_atom": -0.253, "energy_above_hull_meV_per_atom": 77, "cohesive_energy_eV_per_atom": 2.28, "band_gap_eV": 0.0, "states_at_fermi_level_per_eV_per_atom": 0.32, "unenhanced_sommerfeld_coefficient_mJ_per_K2_per_mol_of_atoms": 0.74, "density_g_per_cm3": 5.08, "volume_Å3_per_atom": 16.25, "magnetic_order": "none", "dimensions_of_bonding": 3, "is_polar": false, "nearest_neighbours_Å": {"Li–Cd": 2.76, "Li–Ge": 2.76}, "neighbours": {"Li": "4 Cd at 2.76 Å, 4 Ge at 2.76 Å and 6 Li at 3.19 Å", "Cd": "8 Li at 2.76 Å and 6 Ge at 3.19 Å", "Ge": "8 Li at 2.76 Å and 6 Cd at 3.19 Å"}, "lowest_mixture_of_other_formulas": [{"formula": "Li3CdGe", "space_group": "Cmcm", "share_of_atoms": 0.5, "formation_energy_eV_per_atom": -0.353, "structure_is_by_analogy": true}, {"formula": "LiGe", "space_group": "I4_1/a", "share_of_atoms": 0.3, "formation_energy_eV_per_atom": -0.302, "structure_is_from": "the Materials Project"}, {"formula": "LiCd3", "space_group": "P6_3/mmc", "share_of_atoms": 0.2, "formation_energy_eV_per_atom": -0.188, "structure_is_from": "the Materials Project"}], "energy_above_that_mixture_meV_per_atom": 51}, "notes_on_the_results": {"notes": ["The crystal lies 77 meV per atom above another structure of this formula, one built by analogy with a form of Li₂ZnGe, in space group P-3m1. That structure has a formation energy of −0.330 eV per atom and 18.4 Å³ per atom, and is listed with 16 atoms in its primitive cell. On its own mesh of k-points, that structure's gap is zero in r²SCAN.", "The relaxed crystal is itself among the listed phases, one from the Materials Project, and the Materials Project or the COD lists a sample in its space group.", "No moments survive from a start with parallel spins."]}, "run_times": {"relaxation_and_ground_state": ["r²SCAN single point, 3 runs (4 atoms): from 4 s (8×8×8 k-mesh, spin-polarised, light settings) to 5 s (5×5×5 k-mesh, spin-polarised) on 4 vCPUs (AMD EPYC), summing to 13 s.", "r²SCAN relaxation, 2 runs (4 atoms): 7 s (8×8×8 k-mesh, 4 steps) and 11 s (15×15×15 k-mesh, 5 steps) on 4 vCPUs (AMD EPYC).", "r²SCAN single point with band energies (4 atoms, 9×9×9 k-mesh, bands at 132 k-points): 6 s on 4 vCPUs (AMD EPYC).", "Together these used 2.5 vCPU-minutes."]}}